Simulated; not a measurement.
{"material": "amorphous Ti₄₇Zr₂₇Ni₂₆", "nominal_atomic_percent": {"Ni": 26.0, "Ti": 47.0, "Zr": 27.0}, "how_its_cells_were_made": "The learned potential PET-MAD-S 1.6 cooled 6 melts of about 100 atoms (starting temperature 1600 to 1900 K) at 13 to 15 K/ps, with its pressure corrected to DFT's, to 45% of their starting temperature, and then to 300 K in a few ps. VASP, in r²SCAN at one k-point, without spin, then relaxed each glass's atoms and volume at 0 K. So fast a quench leaves more disorder than a real glass has, and the composition may really crystallise or unmix.", "cell": "Number 5 of 6. One cell's values scatter about the glass's.", "atoms_in_the_cell": {"Ni": 26, "Ti": 47, "Zr": 27}, "structure": {"method": "A learned potential's quench, relaxed in r²SCAN by VASP.", "cubic_cell_side_angstrom": 11.943, "positions_angstrom": {"Ni": [[8.06, 1.96, 5.49], [2.03, 0.73, 10.77], [4.52, 3.36, 2.66], [2.86, 5.18, 5.57], [9.8, 8.35, 2.54], [8.95, 4.18, 2.52], [4.75, 8.23, 3.69], [0.46, 0.11, 4.29], [10.56, 10.56, 5.73], [6.97, 1.97, 9.27], [2.46, 9.5, 0.93], [6.09, 11.89, 11.11], [9.9, 5.73, 8.85], [11.53, 0.09, 10.5], [5.3, 8.49, 7.54], [3.47, 0.09, 0.83], [4.7, 8.44, 9.98], [6.21, 6.87, 2.12], [5.49, 10.63, 1.13], [0.68, 5.71, 4.77], [10.78, 6.43, 11.27], [10.56, 9.82, 9.58], [2.74, 9.32, 4.99], [6.52, 11.93, 6.36], [8.67, 8.85, 4.99], [5.09, 3.66, 11.77]], "Ti": [[6.53, 7.47, 5.55], [1.1, 5.17, 0.31], [2.87, 2.66, 0.75], [1.09, 9.93, 3.3], [11.11, 5.8, 6.66], [3.33, 2.89, 7.72], [3.85, 7.34, 5.81], [5.55, 4.06, 9.26], [0.4, 2.46, 11.62], [10.12, 0.8, 0.39], [6.69, 3.59, 4.4], [1.4, 4.63, 7.44], [3.59, 11.94, 5.78], [6.76, 9.27, 11.11], [5.3, 5.01, 6.53], [1.98, 4.26, 2.93], [7.82, 11.47, 1.03], [8.81, 6.87, 6.87], [2.58, 11.9, 8.44], [3.85, 10.48, 10.93], [5.43, 9.94, 5.51], [3.68, 5.41, 1.04], [10.44, 1.19, 5.22], [1.35, 7.45, 6.57], [9.21, 7.84, 9.84], [4.59, 8.38, 1.15], [2.71, 4.05, 10.28], [9.82, 2.33, 9.75], [10.94, 8.63, 7.52], [9.89, 3.96, 4.74], [11.81, 4.39, 9.75], [3.87, 10.46, 2.99], [2.76, 7.51, 11.21], [8.13, 4.84, 10.21], [1.08, 10.42, 6.3], [3.12, 9.28, 7.92], [0.59, 3.28, 5.16], [1.36, 1.27, 6.34], [0.47, 6.91, 9.28], [8.31, 11.27, 5.02], [3.82, 3.02, 4.96], [5.62, 2.13, 6.91], [8.38, 1.05, 7.62], [0.85, 2.13, 8.86], [4.82, 5.65, 3.73], [10.69, 3.05, 7.28], [6.69, 4.5, 1.68]], "Zr": [[8.56, 6.99, 0.78], [6.65, 6.82, 8.7], [5.71, 0.66, 4.03], [10.94, 11.85, 8.01], [8.49, 11.55, 10.09], [2.46, 1.19, 3.27], [10.07, 4.18, 0.26], [1.1, 9.74, 9.98], [5.56, 11.03, 8.54], [7.98, 4.04, 7.32], [11.21, 5.71, 2.63], [11.13, 8.09, 4.67], [7.68, 2.4, 11.72], [7.11, 9.3, 2.88], [5.5, 1.49, 1.35], [2.26, 7.21, 3.08], [11.57, 2.36, 2.53], [8.49, 1.7, 2.83], [8.26, 6.25, 3.83], [3.41, 6.36, 8.6], [0.92, 11.54, 0.87], [0.22, 8.08, 0.84], [9.96, 9.78, 0.09], [8.09, 9.6, 7.6], [10.23, 10.99, 2.92], [4.41, 1.55, 10.19], [5.72, 6.3, 11.38]]}}, "density": {"method": "The volume that VASP's r²SCAN gave after the learned potential's quench.", "known_error": "Against 31 measured amorphous metals it was 3% high on average, and its root-mean-square error in a change was 9%.", "g_per_cm3": 6.08}, "resistivity": {"method": "Calculated by the Kubo–Greenwood formula, in r²SCAN without spin, by our plane-wave PAW DFT code, at 500 eV on a shifted 3×3×3 mesh. The formula's delta function is broadened to a half-width of 0.1 eV at 1/e of its height. The conductivity is averaged over the axes. The structure is VASP's relaxed one, with no thermal motion, so the temperature enters only by the Fermi function. Spin–orbit coupling, localisation beyond the cell, and a real sample's impurities, voids and surfaces are left out.", "known_error": "It narrowly missed our bar on 93 measured amorphous metals with under 40% of Mn, Fe and Co. It was about 10% low on average, and the root-mean-square error of the logarithm was 26% (32% among films), against 53% for one constant. By a split made afterwards, the 71 that are based on transition metals give 21% against 28%, with 83% of clearly different pairs in the right order, where our bar is 85%. All ten that measure over 300 µΩ cm came out at 0.4 to 0.7 of that. Only one of the 93 held nitrogen, and none was a boride or phosphide of an early transition metal.", "at_300_k_microohm_cm": 166.0, "at_other_broadenings_microohm_cm": {"0.05 eV": 176.0, "0.2 eV": 163.0, "0.4 eV": 160.0}, "notes_on_the_results": {"cautions": ["Among the checked alloys that were calculated at 100 to 200 µΩ cm, one constant did as well as this method (22%), so a small difference from another such alloy may not be real."]}}, "density_of_states": {"method": "Our sums over the same levels, in r²SCAN without spin, by our plane-wave PAW DFT code, each broadened by exp(−x²/s²) with s = 0.15 eV, and counting both spins.", "known_error": "It wasn't checked against measurements. A measured Sommerfeld coefficient is larger than the bare one, by the electrons' coupling to vibrations and spins.", "at_the_fermi_level_per_ev_and_atom": 1.1}, "run_times": ["r²SCAN ground state and Kubo–Greenwood sums in our DFT code (100 atoms): 362 s on 16 vCPUs (AMD EPYC)."]}